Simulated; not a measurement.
{"formula": "HfTi3Zn2", "space_group": "P4mm", "property": "optical response and colour of a metal", "method": {"name": "r²SCAN", "program": "dft", "known_error": "In our tests on 21 metals, its reflectance near 633 nm missed the measured one by 4 percentage points in the median, but by 19 to 28 in copper, TiN and AuAl₂, and in an earlier test by 38 in VN."}, "notes": ["The spectrum is that of independent particles, without local fields or spin–orbit coupling. The free electrons' damping isn't calculated, but taken as 0.1 eV. The transitions between bands are smeared by 0.1 eV, and their lifetimes, which would smooth peaks and dips, are left out.", "A reflectance is a flat surface's at normal incidence, and the colour is that of its mirror reflection in daylight. They and ε are means over polarisations. The film is free-standing and has that mean ε, and the sunlight is AM1.5G. The sphere is far smaller than the wavelength, and a value for a range is a mean over photon energy.", "The lowest plasmon is taken as the first energy at which ε₁ rises through zero with an ε₂ under 2, or under 5 if that zero is sharp. The strongest peak of energy loss can lie far higher. Over 8 eV ε₁ often grazes zero, so the plasmon can be many eV wide, and another zero could have counted. Its energy hasn't been tested against measurement."], "values": {"unscreened_plasma_energy_of_free_electrons_eV": 3.71, "least_unscreened_plasma_energy_over_polarisations_eV": 2.96, "polarisation_of_plasmon_and_onset": "across c", "lowest_plasmon_eV": 15.3, "interband_onset_eV": null, "reflectance_percent": {"450 nm": 52, "550 nm": 60, "633 nm": 56, "650 nm": 56}, "permittivity_at_633_nm": {"ε1": 5.2, "ε2": 28}, "interband_ε2": {"0.5 eV": 18, "0.75 eV": 20, "1 eV": 29, "1.25 eV": 26, "1.5 eV": 27, "2 eV": 28, "3 eV": 14, "5 eV": 5.6}, "colour_CIELAB": {"L*": 81, "a*": -4, "b*": 6, "C*": 7}, "sunlight_absorbed_by_an_opaque_piece_percent": 45, "daylight_through_a_10_nm_film_percent": 17, "width_of_hyperbolic_range_eV": 0.0, "absorption_of_a_small_sphere_in_water_um2_per_um3": {"400 to 700 nm": 14, "700 to 1350 nm": 4.2}, "mean_interband_ε2_from_800_to_2500_nm": 24}, "structure": {"cell": {"a": 3.091, "c": 10.635}, "sites": [["Hf", "1a", 0, 0, 0], ["Ti", "1a", 0, 0, 0.3344], ["Ti", "1b", 0.5, 0.5, 0.5002], ["Ti", "1b", 0.5, 0.5, 0.8145], ["Zn", "1a", 0, 0, 0.6558], ["Zn", "1b", 0.5, 0.5, 0.1807]], "relaxed_in": "r²SCAN", "starting_structure": "a calculated one from the Open Quantum Materials Database"}, "ground_state": {"method": "r²SCAN", "program": "dft", "energy_above_hull_meV_per_atom": 12, "magnetic_order": "none"}, "notes_on_the_results": {"notes": ["The free electrons' plasma energy is 3.71 eV (4.0 across c and 3.0 along c). The plasmon is given for light polarised across c, where the crystal conducts best. That polarisation's ε₁ first rises through zero at 0.69 eV, but with an ε₂ of 20 that is too damped to count as a plasmon. The lowest zero that is sharp, or has little loss, is the plasmon at 15.30 eV.", "Up to 8 eV, the mean ε₂ of the transitions between bands has local peaks of 28 at 2.0 eV and 8.4 at 6.6 eV. For light polarised across c, the ε₂ of the transitions between bands is already over 1 at 0.3 eV, the lowest energy that is looked at, so no onset is given. A clear window, in which it stays under 1 just above the plasmon, is looked for only where the plasmon lies under 5 eV.", "At 633 nm, depending on the polarisation, it reflects 57% across c and 54% along c, a contrast of 3 points.", "Between 0.5 and 5 eV, a small sphere of it in water absorbs with its most prominent peak at 4.97 eV, where its cross-section for each volume is 91 μm² per μm³ and ε is −2.5 + 4.4i for the polarisation that absorbs most. The sphere's plasmon needs ε₁ near −3.5 and a small ε₂.", "From 5.55 eV to 6.08 eV, ε₁ is negative for one polarisation and positive for another, and that is the widest of several such stretches. But to count as hyperbolic it has to be larger in size than ε₂ in both, and no such range is 0.05 eV wide. Within that stretch it comes nearest at 5.80 eV, where ε is −0.94 + 6.6i across c and 0.87 + 5.8i along c."]}, "run_times": {"this_property": ["r²SCAN single point with independent-particle optics (6 atoms, 588 k-points, 147-point k-mesh for the optics, 96 bands, k·p interpolation between the k-points): 56 s on 4 vCPUs (AMD EPYC)."]}}